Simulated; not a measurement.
{"formula": "SrTiSiO5", "space_group": "C2/c", "property": "point defect", "of": {"defect": "Sr vacancy"}, "method": {"name": "DD-RSH-CAM supercell at one k-point, with the atoms held where r²SCAN left them after a search in PBEsol, and corrected for its size", "program": "VASP 6.6.1, with our DFT code for the band gap and the permittivities, and pydefect 0.10.1 for the correction"}, "notes": ["Charges from +4 to −2 were calculated, in a supercell of 80 atoms whose images lie 10.0 Å apart. There, at one mean-value k-point, away from Γ, VASP relaxed 54 defect structures with PBEsol, and then, with r²SCAN, the best at each charge that the defect held. A relaxation stops, often at its first step in the second functional, once it is predicted to gain under 4 meV more in the first or 8 meV in the second, and that gain is counted. One that runs out of steps may have up to 50 meV left. The size correction (after Kumagai and Oba) uses a static permittivity of 15 to over 200 by axis.", "At a charge of 0 or above, the vacancy's holes can bond the anions around it in many ways. So further starting structures brought those anions together, or moved one towards the empty site. The most promising new structures, if any, were also relaxed in r²SCAN, and count where it finds them clearly lower. A still lower one isn't ruled out.", "Only the nearest neighbours are listed, so longer bonds may be left out.", "The remaining notes are on the crystal's structure and ground state.", "In a wide-gap oxide of Ti, V, Nb, Ta, Mo or W, the gap in r²SCAN is typically 0 to 15% below the measured edge of absorption, by our tests."], "caution": "Some of these results are doubtful; see the notes after them.", "values": {"host_band_gap_eV": 6.15, "stable_charges": [4, 2, -1, -2], "further_charges_may_be_stable": true, "transition_levels": [{"charges": "+4/+2", "above_valence_band_eV": 1.75, "below_conduction_band_eV": 4.4}, {"charges": "+2/-1", "above_valence_band_eV": 2.1, "below_conduction_band_eV": 4.05}, {"charges": "-1/-2", "above_valence_band_eV": 2.31, "below_conduction_band_eV": 3.84}]}, "structure": {"cell": {"a": 6.701, "b": 8.917, "c": 7.115, "beta": 113.64}, "sites": [["Sr", "4e", 0, 0.3314, 0.25], ["Ti", "4a", 0, 0, 0], ["Si", "4e", 0, 0.6858, 0.25], ["O", "4e", 0, 0.0611, 0.25], ["O", "8f", 0.0929, 0.2091, 0.6133], ["O", "8f", 0.1892, 0.4262, 0.9047]], "relaxed_in": "r²SCAN", "starting_structure": "a calculated one from the Alexandria database"}, "ground_state": {"method": "r²SCAN", "program": "our DFT code", "energy_above_hull_meV_per_atom": 4, "magnetic_order": "none"}, "notes_on_the_results": {"notes": ["VASP then ran DD-RSH-CAM on eight of the defect's structures and on the perfect cell, with the atoms held. Those are the states that were stable in r²SCAN or might become so, and the hybrid hasn't tested any other charge. The valence-band top is the perfect cell's highest level, moved by r²SCAN's step from its k-point to the true top, and the gap of 6.1 eV is DD-RSH-CAM's by our DFT code. DD-RSH-CAM's share of exact exchange falls from 100% at short range to 24% at long range, which is the inverse of the crystal's electronic permittivity, and is half way between at 0.3 Å. Where a band edge is made of d levels whose shell isn't full, DD-RSH-CAM's gap can be far too wide: by 1 to 3 eV in the monoxides from MnO to NiO (Liu et al., 2020, J. Phys.: Condens. Matter 32, 015502). In our tests it is 0.7 eV too wide in TiO₂, whose shell is empty, and in LiCoO₂, whose cobalt has no moment, it is 6.5 eV where HSE06 gives 4.2.", "As the Fermi level rises through the gap, the defect's charge goes from +4 to +2, then −1, then −2. (+4/+2) lies 1.75 eV above the valence-band top and 4.40 eV below the conduction-band bottom. It takes more than one electron at once (negative U), and there the charge +3 lies 0.18 eV higher. (+2/−1) lies 2.10 eV above the valence-band top and 4.05 eV below the conduction-band bottom. It takes more than one electron at once (negative U), and there the charge +1 lies 0.02 eV higher and 0 lies 0.38 eV higher. (−1/−2) lies 2.31 eV above the valence-band top and 3.84 eV below the conduction-band bottom.", "Counting from the valence-band top, the study from r²SCAN's energies, in HSE06's gap of 4.5 eV, has (+4/+2) at 0.77 eV; (+2/−1) at 1.07 eV; (−1/−2) at 1.17 eV. That puts (+4/+2) 3.75 eV, (+2/−1) 3.46 eV and (−1/−2) 3.35 eV below HSE06's conduction-band bottom. That study's energy at a charge of −1 isn't plain r²SCAN's, whose self-interaction tends to spread a carrier. The trapped hole's energy is taken from its orbital, as calculated in the same structure without that carrier.", "At a charge of −2, its 7 nearest O (at first 2.41 to 2.64 Å away) move about 0.05 Å outwards. At a charge of −1, with one unpaired electron and 75% of the atoms' spin on one O, its 7 nearest O (at first 2.41 to 2.64 Å away) move by up to 0.1 Å outwards and 0.1 Å inwards. At a charge of +2, its 7 nearest O (at first 2.41 to 2.64 Å away) move by up to 0.4 Å outwards and 0.2 Å inwards, and 4 atoms have between them formed 2 O–O bonds of 1.49 Å. At a charge of +4, one O atom nearby moves 1.8 Å, and then has 1 O at 1.49 Å, and 6 atoms have between them formed 3 O–O bonds of 1.49 Å.", "At a charge of +3, DD-RSH-CAM leaves a force of 1.9 eV/Å, net of any in the perfect cell, on an atom of a localised state that misses being stable by 0.18 eV, so that state might gain up to some tenths of an eV by relaxing. With self-interaction taken out, the study in r²SCAN traps a hole 1.17 eV from the valence-band top, at a charge of −1. Methods can differ by half an eV or more on such a carrier, even on one structure.", "The study in r²SCAN has these doubts, which the hybrid hasn't tested. With the Fermi level at the valence-band top, Ti on Sr's site and a distant vacancy of Ti together cost 1.4 eV less, so there this vacancy may turn into such a pair.", "In the study in r²SCAN, the last hole at a charge of +4 is bound hardly more deeply, if at all, than one that traps itself in the perfect crystal, which gains 0.89 eV with its self-interaction avoided. So it may belong or pass to the host, and that charge may not be stable."], "on_the_method": {"known_error": "This sort of defect wasn't checked systematically, but donors' levels deeper than 0.1 eV were 0.4 eV from measured ones on average, and anion vacancies' 0.2 eV."}}, "run_times": {"this_property": ["Our DFT code, r²SCAN DFPT permittivity and Born charges with their ground state (16 atoms, 48 k-points, further k-points of its own for the field's response): 12 s on 16 vCPUs (AMD EPYC).", "Our DFT code, RPA@r²SCAN dielectric matrix at one q-point with its ground state (16 atoms, 3 k-points, 812 empty bands, 150 eV screening cutoff): 13 s on 16 vCPUs (AMD EPYC).", "Our DFT code, DD-RSH-CAM single point (16 atoms, 30 k-points): 26 s on 16 vCPUs (AMD EPYC).", "Our DFT code, DD-RSH-CAM's screened stand-in single point with band energies (16 atoms, 30 k-points, bands at 5 k-points): 56 s on 16 vCPUs (AMD EPYC).", "Our DFT code, r²SCAN single point (16 atoms, 48 k-points): 9 s on 4 vCPUs (AMD EPYC).", "Our DFT code, HSE06 single point with band energies (16 atoms, 30 k-points, bands at 5 k-points): 71 s on 16 vCPUs (AMD EPYC).", "Our DFT code, r²SCAN single point with band energies (16 atoms, 120 k-points, bands at 4 k-points): 14 s on 4 vCPUs (AMD EPYC).", "Our DFT code, r²SCAN DFPT Γ-point phonons, permittivity and Born charges with their ground state (16 atoms, 48 k-points, further k-points of its own for the field's response): 31 s on 16 vCPUs (AMD EPYC).", "Our DFT code, r²SCAN DFPT Γ-point phonons with their ground state (16 atoms, 192 k-points): 63 s on 16 vCPUs (AMD EPYC).", "pydefect, finite-size charge corrections, 66 runs: 2 to 16 s each on 4 vCPUs, summing to 3.9 min.", "Its runs, timed or not, include those on the perfect crystal, and the semilocal search for the defect's structures."]}}